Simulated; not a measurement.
{"formula": "NiSe", "space_group": "R3m", "property": "electron–phonon coupling and superconductivity", "method": {"name": "An attempt at harmonic phonons and their coupling to the electrons by linear response in r²SCAN, without spin–orbit coupling, and then at the isotropic Eliashberg equations, with an assumed μ* of 0.13, the conventional value (arXiv:cond-mat/9604124), which we take at the phonons' root mean square energy", "program": "dft", "known_error": "In our tests on 39 superconductors it gave 0.3 to 5.5 times the measured transition temperature, and typically 1.3 times, on 20 its λ was typically 1.5 times the value inferred from experiment, and a few metals that hardly superconduct, or don't, got transitions of up to 12 K."}, "notes": ["The remaining notes are on the crystal's structure and ground state.", "A real form can lie above another if it is made at high pressure or temperature. DFT can also misrank two forms, as r²SCAN puts rutile above anatase, and hcp Co above bcc.", "Without a U, r²SCAN can turn an insulating sulfide or selenide with moments into a metal, as r²SCAN did GaV₄S₈ in our tests, though most such metals had no gap in HSE06 either."], "caution": "Some of these results are doubtful; see the notes after them.", "values": {"electron_phonon_coupling_lambda": null, "superconducting_temperature_K": null}, "structure": {"cell": {"a": 9.99, "c": 3.344}, "sites": [["Ni", "9b", 0.0849, 0.9151, 0], ["Se", "9b", 0.2204, 0.7796, 0.1456]], "relaxed_in": "r²SCAN", "starting_structure": "a calculated one from the Materials Project"}, "ground_state": {"method": "r²SCAN", "program": "dft", "energy_above_hull_meV_per_atom": 12, "magnetic_order": "antiferromagnetic"}, "notes_on_the_results": {"notes": ["No value is given. The ground state has moments, which a run in PBEsol didn't keep, and this calculation is of the crystal without them.", "The run's numbers follow all the same. They may be far off.", "The DFT code relaxed the crystal again in r²SCAN, where its volume is 1.7% smaller. Linear response gave its harmonic phonons and their coupling to the electrons, on a mesh that stands for a supercell 12 Å wide. The electrons' smearing of 0.4 eV, with which the phonons were calculated, can hide a weak charge-density wave. For the sums over the Fermi surface, the phonons and their coupling were interpolated onto a much denser mesh.", "Coupling: λ = 0.29, with 0.53 states per eV per atom at r²SCAN's Fermi level. The phonons that couple have a logarithmic mean of 17.0 meV and a root mean square of 19.7 meV, so λ⟨ω²⟩ = 113 meV². That product goes inversely as the mass of the atoms that move, so it weighs light atoms most, and compares the strength of scattering only between crystals of like masses. The highest phonon is 33.6 meV.", "Phonons under 16.7 meV give half of λ. By wavevector, the 38% of the zone that couples most strongly gives half. The three lowest of the 18 branches give 33%. By the atoms that move, Ni gives 0.13 and Se gives 0.16.", "Transition: the isotropic Eliashberg equations give none down to 0.1 K with an assumed repulsion of μ* = 0.13, or even 0.10.", "The coupling makes the electrons 1 + λ = 1.29 times as heavy, and with that their heat capacity over the temperature is γ = 3.24 mJ/(mol K²) per formula unit. The bands alone give a plasma energy of E = 3.6 eV and a Fermi speed of v = 0.39 × 10⁶ m/s, in the mean over directions. With no isotropic transition, no gap, penetration depth or coherence length is given.", "With an eighth of the points on the mesh for the Fermi surface, λ comes out within 1%. The density of states on the mesh for the Fermi surface is 5% above the converged one, so λ is probably about as much too high. The figure that is given for the states at the Fermi level is the converged one, and not the mesh's. The phonons' own mesh wasn't refined.", "The remaining notes are on the crystal's structure and ground state.", "The crystal lies 12 meV per atom above another structure of this formula, a measured one (COD 1538817) in space group P6_3/mmc.", "DFT often gives a metal weak moments that the real one lacks, so this one's may not be real."]}, "run_times": {"this_property": ["r²SCAN single point, 2 runs (6 atoms): 7 s (112 k-points) and 21 s (1,024 k-points) on 4 vCPUs (AMD EPYC).", "r²SCAN relaxation (6 atoms, 432 k-points, 6 steps): 21 s on 4 vCPUs (AMD EPYC).", "r²SCAN DFPT electron–phonon coupling with its ground state, Boltzmann resistivity and Eliashberg equations (6 atoms, 432 k-points, 16-point q-mesh, 5,488-point fine k- and q-mesh): 11 min on 60 vCPUs (Intel Xeon).", "Together these used 11 vCPU-hours."]}}